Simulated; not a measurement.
{"material": "A free film of β (C2/m) Ga2O3 with (-201) faces, 6 layers of cations thick, in a 2×1 cell, at its crystal's own lattice, with 2 × (O added as a peroxide) on each face of the cell", "series": ["A free film of β (C2/m) Ga2O3 with (-201) faces, 6 layers of cations thick, in a 2×1 cell, at its crystal's own lattice, with both faces ended alike. What changes is the ending."], "method": "Plane-wave PAW DFT in VASP 6.6.1, with static nuclei and a 600 eV cutoff, on a neutral periodic film of Ga24O40 with 14 Å of vacuum and a dipole correction. It was cut from the crystal's r²SCAN+rVV10 structure (indexed on a cell of 12.246, 3.042 and 5.813 Å at 90.0°, 103.8° and 90.0°), with a face of 6.084 × 7.527 Å at 78.3°. Energies are on a 2×2 k-mesh that is shifted off Γ. Levels are on a 3×2 one with Γ, which can miss a band's edge, and so are HSE06's energies, as differences from r²SCAN+rVV10's. One-shot HSE06 is HSE06's energy and levels on r²SCAN+rVV10's orbitals, without self-consistency. There is no vibrational energy, substrate or electrode. The learned potential PET-MAD, with an electrostatic term of ours, relaxed 399 arrangements of a face on 1 cut of the crystal, with the inside held, and then 48 whole films. With its steps, r²SCAN+rVV10 relaxed 5 structures, and this is the lowest that keeps the phase. The others ended +0.14, +0.15, +0.17 and +0.19 eV from it. No larger cell was searched, and no other phase unless the film fell into it. Its cations were cut only as they can be in the face's smallest cell. Every atom was free, with no symmetry. The other functionals' values are single points on that structure and on its crystal's. By our own marks, a film keeps its phase if at most a twentieth of its middle layers' bonds break, as few are new, and as vectors they lie within 0.35 Å of the crystal's on average. A bond that moves by over 1.2 Å counts as broken.", "known_errors": ["We have no measured energy for this sort of ending.", "The crystals' ionisation energies in HSE06, one-shot or self-consistent, against 9 from photoemission on oxides and GaN: 7% off on average (our mark is 10%), and 3 are too large in size; the changes between them are 71% off (mark 50%), and 24 of 27 go the right way. This missed our marks.", "A search with twice the effort, from another seed, found a lower form, by over 0.02 J/m², in 3 of 34 films with an ending or moved ions that keep their phase. The largest gain was 0.09 J/m², or 8% of their mean surface energy.", "The records give the forms so found, but a film with no such start may have missed as much.", "In PBEsol, Quantum ESPRESSO's energies for each area differ from VASP's by 1.1% on average, in 82 of our bare films.", "On average over the 11 of our bare Ga2O3 films that had both, one-shot HSE06 differs from self-consistent HSE06 by 0.3% in the energy for each area, +0.09 eV (+1.2%) in the ionisation energy and +0.02 eV (+0.5%) in the gap."], "thickness_at_the_crystal's_density_nm": 1.41, "r²SCAN+rVV10_phase": "Of the 56 bonds that its middle has as cut, it has broken 0, and it has made 0 new. As vectors they lie 0.10 Å from the crystal's. The coordination there is 4.9. So it keeps its phase.", "energies": {"about": "The film's energy over that of its crystal and the gases, for the area of its two faces, so it's their mean. The cell takes up 2 O2, as free molecules at 0 K.", "surface_energy_J_per_m2": {"r²SCAN+rVV10": 2.416, "r²SCAN": 2.233, "PBEsol": 1.934, "LDA": 1.961, "one-shot HSE06": 2.125, "spread_as_percent_of_the_main_value": 20}, "the_compound's_usual_phase": "β (C2/m)", "the_film's_energy_over_that_phase's_crystal_and_the_gases_meV_per_cation": {"r²SCAN+rVV10": 563.6, "r²SCAN": 520.9, "PBEsol": 451.1, "LDA": 457.3, "one-shot HSE06": 495.8}, "coverage": "4.46 × (O added as a peroxide) per nm²", "energy_of_the_change_from_the_bare_film_eV": {"for": "each (O added as a peroxide)", "r²SCAN+rVV10": 1.575, "r²SCAN": 1.614, "PBEsol": 1.427, "LDA": 1.24, "one-shot HSE06": 1.651, "methods_agree_on_the_sign": "yes"}}, "r²SCAN+rVV10_stress": {"about": "The film's stress beyond its crystal's, as the mean of its two faces. It's positive where a face would shrink, and x is along the cell's first axis.", "surface_stress_N_per_m": {"xx": -1.93, "yy": -1.15, "xy": -0.73}}, "levels_eV": {"the_top's_vacuum_over_the_bottom's": {"r²SCAN+rVV10": -0.01, "r²SCAN": -0.01, "PBEsol": -0.01, "LDA": -0.01}, "about_the_edges": "Against the vacuum beside each face. The film's own edges are its last filled and first empty levels, wherever in the film they lie. The crystal's edges are those of the bulk, placed by the mean potential at the middle layers' cations, so they leave out surface states and confinement.", "the_film's_own_edges": {"r²SCAN+rVV10": {"top": {"ionisation_energy": 7.24, "electron_affinity": 6.86}, "bottom": {"ionisation_energy": 7.25, "electron_affinity": 6.88}, "gap": 0.38}, "one-shot HSE06": {"top": {"ionisation_energy": 8.18, "electron_affinity": 6.58}, "bottom": {"ionisation_energy": 8.19, "electron_affinity": 6.6}, "gap": 1.6}}, "the_crystal's_edges": {"r²SCAN+rVV10": {"top": {"ionisation_energy": 9.99, "electron_affinity": 7.05}, "bottom": {"ionisation_energy": 10.01, "electron_affinity": 7.06}, "gap": 2.94}, "one-shot HSE06": {"top": {"ionisation_energy": 10.84, "electron_affinity": 6.72}, "bottom": {"ionisation_energy": 10.85, "electron_affinity": 6.73}, "gap": 4.12}}, "change_in_the_crystal's_ionisation_energy_from_the_bare_film_as_the_faces'_mean": {"r²SCAN+rVV10": 1.68, "one-shot HSE06": 1.68, "methods_agree_on_the_sign": "yes"}, "a_triplet's_energy_over_this_state_in_r²SCAN+rVV10": "about 2.2. "}, "r²SCAN+rVV10_structure": {"about": "Coordinations are Hoppe's effective ones, with their weighted bond lengths. An anion's charge is Bader's, with its hydrogens'. A face's anions are those down to 1.2 Å under its outer layer of cations.", "space_group_within_0.05_A": "P-1", "its_cut_leaves_two_like_faces": true, "the_crystal": {"coordination": 4.9, "bond_A": 1.931, "bader_charge_e": 1.96, "anions": ["8 O on 3 cations at 1.89 Å, -1.30 e", "4 O on 4 cations at 2.01 Å, -1.31 e"]}, "layers_of_cations_from_the_top": {"coordination": [4.3, 4.4, 4.9, 4.9, 4.4, 4.3], "bond_A": [1.898, 1.883, 1.936, 1.936, 1.883, 1.897], "bader_charge_e": [1.92, 1.92, 1.95, 1.95, 1.92, 1.92]}, "each_face's_anions_and_any_foreign_ones_inside": {"top": ["4 O on 3 cations at 1.89 Å, -1.28 e", "3 O of a peroxide on 1 cation at 1.83 Å, -0.59 e", "1 O of a peroxide on 2 cations at 1.94 Å, -0.70 e"], "bottom": ["4 O on 3 cations at 1.89 Å, -1.28 e", "3 O of a peroxide on 1 cation at 1.83 Å, -0.59 e", "1 O of a peroxide on 2 cations at 1.94 Å, -0.70 e"]}, "cell_A": [[6.084, 0.0, 0.0], [1.521, 7.371, 0.0], [0.0, 0.0, 30.6]], "fractional_positions": {"O": "0.2320 0.7282 0.7718; 0.9953 0.8225 0.7669; 0.5341 0.3568 0.7038; 0.6349 0.6492 0.6978; 0.1166 0.6096 0.6902; 0.3681 0.2596 0.6874; 0.7832 0.9682 0.6866; 0.2680 0.9367 0.6826; 0.7122 0.1929 0.6238; 0.8829 0.5068 0.6205; 0.1795 0.1887 0.6200; 0.3945 0.5118 0.6170; 0.5496 0.8556 0.6121; 0.0440 0.8454 0.6087; 0.4757 0.0917 0.5413; 0.9688 0.0905 0.5401; 0.1421 0.4343 0.5349; 0.6436 0.4301 0.5342; 0.3136 0.7596 0.5325; 0.8089 0.7558 0.5323; 0.0883 0.6529 0.4676; 0.5837 0.6491 0.4675; 0.2537 0.9786 0.4658; 0.7552 0.9745 0.4651; 0.9284 0.3183 0.4599; 0.4216 0.3170 0.4587; 0.8529 0.5630 0.3912; 0.3474 0.5528 0.3879; 0.5023 0.8968 0.3830; 0.7174 0.2198 0.3800; 0.0138 0.9017 0.3795; 0.1846 0.2156 0.3762; 0.6290 0.4718 0.3173; 0.1135 0.4403 0.3134; 0.5286 0.1490 0.3126; 0.7800 0.7991 0.3098; 0.2617 0.7593 0.3022; 0.3627 0.0516 0.2962; 0.9013 0.5865 0.2330; 0.6645 0.6804 0.2282", "Ga": "0.8673 0.7495 0.7180; 0.3400 0.7182 0.7164; 0.5046 0.0372 0.6589; 0.6494 0.4482 0.6541; 0.0030 0.0313 0.6507; 0.1700 0.4262 0.6488; 0.3290 0.7411 0.5928; 0.8219 0.7301 0.5926; 0.6945 0.2087 0.5627; 0.1918 0.2046 0.5588; 0.3712 0.5181 0.5006; 0.8708 0.5189 0.5003; 0.0266 0.8899 0.4997; 0.5262 0.8907 0.4994; 0.7055 0.2041 0.4412; 0.2028 0.2000 0.4373; 0.0751 0.6783 0.4073; 0.5680 0.6674 0.4072; 0.7266 0.9824 0.3513; 0.8940 0.3769 0.3493; 0.2474 0.9605 0.3459; 0.3922 0.3716 0.3410; 0.5566 0.6905 0.2836; 0.0291 0.6593 0.2820"}}, "run_times": ["a crystal's r²SCAN+rVV10 relaxation in VASP, with steps from PET-MAD (10 atoms): 616 s on 16 vCPUs (AMD EPYC).", "a search of the faces with the learned potential PET-MAD, 5 runs (30 to 64 atoms): 102 to 310 s each on 16 vCPUs (AMD EPYC).", "a film's r²SCAN+rVV10 relaxation in VASP, with steps from PET-MAD (30 atoms): 1,160 s on 16 vCPUs (Intel Xeon).", "a film's r²SCAN+rVV10 relaxation in VASP, with steps from PET-MAD, 9 runs (64 atoms): 689 to 4,059 s each on 32 vCPUs (AMD EPYC, Intel Xeon).", "relaxations with the learned potential PET-MAD (64 atoms): 24 s on 8 vCPUs (AMD EPYC).", "a film's single points in VASP, in r²SCAN+rVV10, r²SCAN, PBEsol and the LDA, with Bader's charges by critic2 (64 atoms): 1,975 s on 32 vCPUs (Intel Xeon).", "a film's r²SCAN+rVV10 single point in VASP, as a triplet (64 atoms): 1,712 s on 32 vCPUs (Intel Xeon).", "a film's one-shot HSE06 single point in VASP, after one in r²SCAN+rVV10 (64 atoms): 2,412 s on 32 vCPUs (AMD EPYC).", "a crystal's single points in VASP, in r²SCAN+rVV10, r²SCAN, PBEsol and the LDA, with Bader's charges by critic2, 2 runs (10 to 20 atoms): 281 to 570 s each on 16 vCPUs (AMD EPYC, Intel Xeon).", "a crystal's one-shot HSE06 single point in VASP, after one in r²SCAN+rVV10, 3 runs (10 to 20 atoms): 211 to 609 s each on 16 vCPUs (AMD EPYC, Intel Xeon).", "a film's single points in VASP, in r²SCAN+rVV10, r²SCAN, PBEsol and the LDA, with Bader's charges by critic2 (30 atoms): 724 s on 16 vCPUs (AMD EPYC).", "a film's one-shot HSE06 single point in VASP, after one in r²SCAN+rVV10 (30 atoms): 759 s on 16 vCPUs (AMD EPYC).", "a crystal's single points in VASP, in r²SCAN+rVV10, r²SCAN, PBEsol and the LDA, with Bader's charges by critic2 (10 atoms): 376 s on 8 vCPUs (Intel Xeon).", "a molecule's r²SCAN+rVV10 relaxation in VASP, with steps from PET-MAD, and its single points in the other functionals (2 atoms): 832 s on 16 vCPUs (AMD EPYC)."]}